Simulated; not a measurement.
{"property": "adsorption energy beyond DFT", "adsorbate": "NH3", "adsorbate_name": "ammonia", "adsorbate_formula": "H3N", "surface": "bare anatase TiO₂(101)", "series": ["Adsorption of the hydrides of C, N, O and F on bare anatase TiO₂(101), changing the element", "Adsorption of ammonia and the methylamines on bare anatase TiO₂(101), changing the number of methyl groups", "Adsorption of ammonia and the primary amines, RNH2, on bare anatase TiO₂(101), changing the group R", "Adsorption of NHx on bare anatase TiO₂(101), changing the number of H", "Adsorption of NH3 on bare oxides, changing the oxide", "Adsorption of NH3 on bare TiO₂ and SrTiO₃, changing the form and face"], "definition": "The energy of the slab with one adsorbate, less those of the relaxed clean slab and the free adsorbate, so that a negative one means binding. It has no zero-point, thermal or spin–orbit term.", "slab": "The slab was cut from the bulk crystal, with 4 corrugated layers, of which the lowest is held. Its back is bare and relaxed. Its cell has 96 O and 48 Ti, and one adsorbate on one side, which is 0.86 per nm².", "structures": "A value beyond DFT is from single points on r²SCAN+rVV10's lattice and structures, and not at its own minimum. The structure with the adsorbate is the lowest found in which it stays whole, from poses that learned potentials proposed. Its N is bonded to 1 Ti of the surface.", "methods": {"RPA": "Exact exchange and the RPA's correlation on PBEsol's orbitals, with PAW, cutoffs of 570 eV for the orbitals and 200 eV for the response, and the DFT code's own corrections for that cutoff and for the mesh. It takes the whole slab, without spin, in a cell 26 Å high, with the Γ point, and the free adsorbate in a box. rSE adds renormalised single excitations.", "the functionals": "Plane-wave PAW DFT, with a dipole correction and Gaussian smearing of 0.01 eV, extrapolated to none. r²SCAN+rVV10 relaxed the slabs at a cutoff of 570 eV with the Γ point. rev-vdW-DF2, RPBE-D3, HSE06-D3 and ωB97M-V are self-consistent single points on those structures, at 510 eV (570 for ωB97M-V). D3 is the dftd3 library's, with zero damping for RPBE and Becke–Johnson damping for HSE06. The free adsorbate is in a box, at Γ. The DFT code's cutoffs are the middle of a smooth edge, and its single points have its search for lower electronic states. The slab's runs have no spin, and that with the adsorbate was tested for a magnetic state."}, "known_errors": {"beyond DFT": "Against 13 measured energies of small molecules on bare TiO₂, RPA+rSE erred by 0.23 eV (29%) on average, nearly all by binding too strongly, which missed our marks; RPA erred by 0.06 eV (8%) on average, which met our marks; r²SCAN+rVV10 erred by 0.14 eV (18%) in the same cases. rSE can overshoot in bonds to a metal with an empty d shell. In 76 adsorptions on covalent faces, mostly weak ones (with a median of 0.4 eV), correcting a cluster to CCSD(T) moved RPA+rSE by 0.03 eV (6%) on average, and the RPA alone lay 0.09 eV (17%) from the result. In tests of convergence alone, a finer mesh or a higher response cutoff moved the RPA by 0.01 eV (1%) on average.", "the functionals": "Against 25 measured energies of small molecules on bare MgO, TiO₂ and ZnO, r²SCAN+rVV10 passed our check. It missed them by 0.12 eV on average (20% of their mean), always binding too strongly, and changes between like cases by 0.08 eV (23%). The other methods' errors in the energies were 9% in rev-vdW-DF2, 17% in RPBE-D3, 24% in HSE06-D3 and 19% in ωB97M-V. In 76 adsorptions of molecules on silicon and, less often, its oxide and nitride, mostly weak ones, the mean differences from our values corrected to CCSD(T) were 8% (0.05 eV) for r²SCAN+rVV10, 10% for rev-vdW-DF2, 12% for ωB97M-V, 15% for RPBE-D3 and 17% for HSE06-D3. In 70 random cases, two searches that were at least as thorough as this one differed by over 0.05 eV in five (by up to 1.2 eV, or about 50%), and in a sixth only one of them found a minimum with the molecule whole. So a lower structure is missed in a few per cent or more. In 25 cases, 1.3 to 2 times the area moved the energy by 0.02 eV on average (1%), and 0.19 at most. In 27 cases on nine crystalline faces, a slab half as thick again moved it by 0.01 eV on average (1%) and 0.08 at most, but on rutile TiO₂(110) the thickness moved it by up to 0.3 eV (12%)."}, "adsorption_energy_eV": {"RPA+rSE": -1.4, "RPA": -1.17, "r²SCAN+rVV10": -1.3, "rev-vdW-DF2": -1.16, "RPBE-D3": -1.13, "HSE06-D3": -1.27, "ωB97M-V": -1.28}, "agreement": "All the methods agree on the sign.", "parts_of_RPA+rSE_eV": {"without_correlation": -0.8, "RPA_correlation": -0.37, "single_excitations": -0.23}, "structure": {"about": "In Å, from the slab's nearest atom, with z along the outward normal.", "cell_ang": [[11.325, 0.0, 0.0], [0.0, 10.247, 0.0], [0.0, 0.0, 30.0]], "adsorbate": ["N 0.06 -0.99 2.04", "H -0.87 -1.12 2.43", "H 0.61 -0.44 2.69", "H 0.49 -1.91 1.96"], "nearest_atoms_of_the_slab": ["Ti 0.00 0.00 0.00", "O 1.84 -3.46 0.70", "O -1.91 -0.48 0.06", "O 0.00 -1.90 -0.75", "O 1.92 -0.47 0.04", "O 0.00 1.66 0.78", "Ti 1.89 -2.30 -0.75", "O -1.86 -3.47 0.70", "Ti -1.88 -2.30 -0.73", "Ti 1.88 -5.08 -0.16"]}, "run_times": ["the RPA on PBEsol's orbitals, in the DFT code, 2 runs (144 to 148 atoms): 75 to 79 s each on one H100.", "the RPA on PBEsol's orbitals, for the free adsorbate, in the DFT code (4 atoms): 13 s on one H100."]}